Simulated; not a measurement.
{"title": "A matched pair for the selective deposition of Ru: Ru(C₆H₆)(chd), with no inhibitor, on Ru(0001) and on hydroxylated Si₃N₄", "precursor": "Ru(C₆H₆)(chd) [(benzene)(1,3-cyclohexadiene)ruthenium]", "co-reactant": "H₂ [hydrogen]", "series": ["Selective deposition: each precursor, with no inhibitor, on two surfaces. The first is bare Ru(0001), and the second is β-Si₃N₄(0001) with 6.0 OH and 6.0 NH per nm²", "Selective deposition: Ru(C₆H₆)(chd) [(benzene)(1,3-cyclohexadiene)ruthenium], with no inhibitor, on two surfaces. The first is bare Ru(0001), and the second is each member in turn"], "method": "Plane-wave PAW DFT, on periodic slabs. Learned potentials quenched any glass and proposed the poses and paths, and r²SCAN+rVV10 refined the lowest, so it gives the structures, bond lengths and charges. The other functionals' energies are single points on those structures, with hybrids only where the slab has a gap. A lower pose or path may exist, and only a few sorts of first reaction were searched.", "known_errors": "Such calculations failed our test of whether they predict a measured selectivity. A kinetic rule, which we fixed beforehand, turned their energies into a call of growth on one surface, on the other, or with no selectivity. It was right for 22 of 50 published cases (44%), where always saying “no selectivity” is right for 25. Of the 25 selective cases it got 6 and had 3 backwards, and it called 9 of the other 25 selective. Where all the functionals agreed it was right for 19 of 38. On 24 further cases it got 11, as does that same guess. This tests the slabs, the energies and that rule together, and says nothing of any one energy's accuracy. The simpler comparisons of rates that are given here weren't tested themselves, and neither they nor the methods' agreement should be read as a forecast of whether or where a film grows. Each surface is one small, ideal patch, which is taken to stay as it is. A rate is that of the most reactive site that was found, however scarce, so a face with few such sites can seem as reactive as one with many. Steps, grain boundaries, dirt, later reactions, the precursor's decomposition in the gas and the growth of nuclei are left out, so a ratio of first steps' rates isn't a film's selectivity. This method's transition states missed our check against measurements: r²SCAN+rVV10 put 18 of 19, mostly of small molecules on silicon and metals, lower against the gas than experiments do, and was off by 0.38 eV on average (76% of their mean size, or 3.7 decades in a rate at 250 °C), and rev-vdW-DF2 by 0.30 eV (59%). A second check judged r²SCAN+rVV10's mean errors by pass marks that we fixed beforehand. Its measurements are mostly of small molecules, and its desorptions mostly of weakly bound ones, near 200 K. The 55 free-energy barriers to desorption from metals were 22% off, mostly too high, which passes, but is no better than guessing one value for all (rev-vdW-DF2 was 30% off, mostly too low, and misses). Without Au and Ag r²SCAN+rVV10's error is 32%, which would miss. The 31 on bare oxides and graphite were 18% off, which passes (rev-vdW-DF2 was 29% off, and misses). The 20 prefactors of desorption were 1.5 decades off, mostly too high, which only just passes, but is no better than guessing one value for all. The 16 free-energy barriers to a first reaction on metals were 26% off, mostly too low, which misses (rev-vdW-DF2 was 26% off, mostly too low, and misses). The 14 free-energy barriers to a layer's decomposition on metals were 51% off, mostly too high, which misses, and is no better than guessing one value for all (rev-vdW-DF2 was 50% off, and misses). The worst was four times too high, in a perfect layer that left its fragments no free site, and 3 more layers gave no value. The 10 chances that a precursor reacts at a collision were 4.2 decades off, too high in 8, which misses, and is no better than guessing one value for all (rev-vdW-DF2 was 4.0 decades off, too high in 8, and misses). About half of those references are our estimates from the dose that saturates a face, whereas the calculation is for its best site. The 12 chances that H₂ or CH₄ reacts at a collision with a metal were 1.6 decades off, too high in 12, which passes (rev-vdW-DF2 was 1.0 decades off, too high in 10, and passes). The 43 full layers' densities were 27% off, which misses. On metals the outcome was right for 42 of 43 molecules that react on heating, and 18 of 27 that leave whole, which misses. Another 5 of its slowest cases hadn't ended. No rate was checked for a precursor of Mo, Ru or Hf, on a native oxide, or for any precursor on a layer. The hydroxylated Si₃N₄ slab isn't in its lowest form. The values here count from the slab as it was prepared, unless they say otherwise.", "definitions": "Energies are electronic ones, in eV, with no zero-point term. A binding energy, a top and a reaction energy count from the surface and the molecule apart, and are negative where they lie lower. A reaction's top is its highest saddle, or what stands in for one, and its products may lie higher still. Its barrier is that top above the whole molecule's bound state, as it's given. No barrier was searched between that state and the gas or a path's start, so the desorption barrier is taken as the binding's size. A reaction's values are those of the site where its path was followed, and its product may lie lower at another. A table of the fastest reaction's rates takes each method's own fastest at each temperature. A star marks what is bound to the surface, and ·H a molecule or ligand that has taken up a hydrogen.", "rates": {"about": "Rates are by transition-state theory, from each named method's energies on r²SCAN+rVV10's structures, with a value for each temperature. The spread is the range of the methods' logarithms. rev-vdW-DF2 and optB88-vdW are close kin, so their agreement shows little. Gases are ideal, with their translation, rigid rotation, symmetry number and spin. Calculated vibrations are r²SCAN+rVV10's harmonic ones, of the whole molecule and of the surface's light atoms that it engages. A small imaginary one counts as real, and any under 50 cm⁻¹ is raised to that. Estimated vibrations come from a rule of ours, which turns a gas's rigid motions into soft vibrations and is fitted to calculated ones, so their prefactors are only typical ones. On 919 calculated states, most of them outside that fit, it misses the free energy's thermal part by 12% on average (about 13-fold in a rate at 280 °C), and by far more with bulky ligands, so it's shifted to match a like calculated state where there is one. Every site is taken to cover 0.2 nm², to match the calculated one, to ignore its neighbours and to trap each molecule that strikes it while it's empty. Desorption follows from that by detailed balance. “At once” marks a constant over kT/h, about 10¹³ s⁻¹, where this theory fails and no spread is given. A reaction's rate is how fast an unreacted site is converted for good, if that were its only reaction. A product can fall back until its by-product leaves, or until a further step uses it up, which is assumed to take a second. Only the time that a site spends unreacted is counted, so a rate can exceed that step's. An H atom that splits off an arriving molecule on a metal is assumed not to return. The rate includes the wait for a molecule, so it can't exceed the collisions, and methods that all reach that limit may still differ on the barrier. Tunnelling, other conformers and a weakly bound molecule's free gliding are left out, so the spread isn't the whole error. These are single steps on an ideal face, and not rates of growth.", "celsius": [150, 250, 350], "pressures_Pa": {"precursor": 10, "co-reactant": 100}}, "surfaces": {"Ru(0001)": {"is": "bare Ru(0001)", "work_function_eV": {"r²SCAN+rVV10": 5.15}}, "hydroxylated Si₃N₄": {"is": "β-Si₃N₄(0001) with 6.0 OH and 6.0 NH per nm²", "note": "The crystal's own narrow channels run straight through the slab, to its held back. Its lowest empty level lies at its back.", "slab's_band_edges_from_the_vacuum_eV": {"r²SCAN+rVV10": {"highest_filled": -6.61, "lowest_empty": -1.92}, "HSE06-D3(BJ)": {"highest_filled": -7.25, "lowest_empty": -2.17}}}}, "precursor_on_the_clean_surfaces": {"Ru(0001)": {"cell": "1.01 nm², 64 atoms before the gas, 3×3 k-points and 510 eV", "doubts": ["Some of these results are doubtful; see the notes after them."], "whole_molecule": {"shortest_distances_Å": {"its Ru to the face's Ru": 2.24, "its C to the face's Ru": 2.18}, "its_most_stretched_bond": "Ru–C, by 113%", "bader_charge_of_the_bound_molecule_e": -0.78, "binding_energy_eV": {"r²SCAN+rVV10": -4.02, "rev-vdW-DF2": -3.43, "optB88-vdW": -3.23, "spread": "0.79 eV (20%)"}, "vibrations": "calculated", "desorption": {"log10_prefactor_per_second_at_250_C": 19.8, "log10_rate_constant_per_second": {"r²SCAN+rVV10": [-29.0, -19.7, -13.3], "rev-vdW-DF2": [-21.9, -13.9, -8.5], "optB88-vdW": [-19.6, -12.0, -6.9], "spread": [9.4, 7.7, 6.4]}}}, "fastest_reaction_by_r²SCAN+rVV10_at_250_C": {"equation": "Ru(C₆H₆)(chd) → C₁₂H₁₃Ru* + H*, by C–H scission", "doubts": ["Its top is the highest structure on the lowest way through all that DFT's search calculated, and may be no true saddle.", "Some of these results are doubtful; see the notes after them."], "sort": "scission of one of its C–H bonds", "lengths_at_its_top_Å": {"C–H, parting": 1.62}, "bader_charge_of_the_gas's_atoms_at_its_end_e": -1.18, "barrier_eV": {"r²SCAN+rVV10": 0.5, "rev-vdW-DF2": 0.48, "optB88-vdW": 0.54, "spread": "0.06 eV (12%)"}, "reaction_energy_eV": {"r²SCAN+rVV10": -4.11, "rev-vdW-DF2": -3.49, "optB88-vdW": -3.22, "spread": "0.89 eV (22%)"}, "vibrations": "calculated", "log10_prefactor_per_second_at_250_C": 13.5, "notes_on_the_results": {"doubts": ["An approximate top stands in for its transition state, so its rate is rough. By r²SCAN+rVV10 at 250 °C its H could return within a second, so its rate holds only if that H is carried off.", "On its path the molecule comes near its periodic image, so the values include that contact."]}}, "log10_rate_of_the_fastest_reaction_per_site_per_second": {"r²SCAN+rVV10": [4.2, 4.2, 4.1], "rev-vdW-DF2": [4.2, 4.2, 4.1], "optB88-vdW": [4.2, 4.2, 4.1], "spread": [0.0, 0.0, 0.0]}, "other_reactions": [{"equation": "Ru(C₆H₆)(chd) → Ru(chd)* + C₆H₆*", "doubts": ["Some of these results are doubtful; see the notes after them."], "r²SCAN+rVV10": {"reaction_energy_eV": -4.12}, "notes_on_the_results": {"doubts": ["At 250 °C its product mostly falls back.", "One of its bonds parts where no saddle was located, so its saddle is that of another stage.", "On its path the molecule comes near its periodic image, so the values include that contact."]}}], "notes_on_the_results": {"doubts": ["The bound molecule comes within 2.1 Å of its periodic image, so its energy includes that contact.", "The bound molecule has a bond far longer than in the gas (Ru–C, by 113%), so it's only loosely called whole. Its binding, and the barriers that count from it, are those of a molecule that has already opened or partly come apart."]}}}, "co_reactant_on_the_clean_surface": {"Ru(0001)": {"cell": "1.01 nm², 64 atoms before the gas, 3×3 k-points and 510 eV", "doubts": ["Some of these results are doubtful; see the notes after them."], "whole_molecule": {"shortest_distances_Å": {"its H to the face's Ru": 1.7}, "its_most_stretched_bond": "H–H, by 28%", "bader_charge_of_the_bound_molecule_e": -0.07, "binding_energy_eV": {"r²SCAN+rVV10": -0.68, "rev-vdW-DF2": -0.51, "optB88-vdW": -0.43, "spread": "0.25 eV (37%)"}, "vibrations": "calculated", "desorption": {"log10_prefactor_per_second_at_250_C": 14.7, "log10_rate_constant_per_second": {"r²SCAN+rVV10": [7.1, 8.5, 9.5], "rev-vdW-DF2": [9.1, 10.2, 10.9], "optB88-vdW": [10.1, 11.0, 11.6], "spread": [3.0, 2.5, 2.1]}}}, "fastest_reaction_by_r²SCAN+rVV10_at_250_C": {"equation": "H₂ → H* + H*", "doubts": ["Some of these results are doubtful; see the notes after them."], "sort": "scission of its H–H bond", "lengths_at_its_top_Å": {"H–H, parting": 1.17}, "bader_charge_of_the_gas's_atoms_at_its_end_e": -0.56, "barrier_eV": {"r²SCAN+rVV10": 0.02, "rev-vdW-DF2": 0.03, "optB88-vdW": 0.04, "spread": "0.02 eV"}, "top_eV": {"r²SCAN+rVV10": -0.66, "rev-vdW-DF2": -0.48, "optB88-vdW": -0.38, "spread": "0.28 eV (42%)"}, "reaction_energy_eV": {"r²SCAN+rVV10": -1.38, "rev-vdW-DF2": -1.17, "optB88-vdW": -1.04, "spread": "0.34 eV (25%)"}, "vibrations": "calculated", "notes_on_the_results": {"doubts": ["By r²SCAN+rVV10 at 250 °C its H could return within a second, so its rate holds only if that H is carried off."]}}, "log10_rate_of_the_fastest_reaction_per_site_per_second": {"r²SCAN+rVV10": [6.3, 6.2, 6.2], "rev-vdW-DF2": [6.3, 6.2, 6.2], "optB88-vdW": [6.3, 6.2, 6.2], "spread": [0.0, 0.0, 0.0]}, "notes_on_the_results": {"doubts": ["The bound molecule has a bond far longer than in the gas (H–H, by 28%), so it's only loosely called whole."]}}}, "comparison": {"about": "These are calculated steps on ideal slabs, and no forecast of whether or where a film grows, even where the methods agree. A rule that we built on such steps called 22 of 50 published cases of selective deposition rightly (44%), where always saying “no selectivity” gets 25. What follows comes from the same states as the rates above. The precursor's uptake is how often an empty site gains it for at least a second. Where the bound molecule stays that long, every collision is assumed to count, less any that a calculated saddle before that state turns back. Otherwise it's the collisions times the chance of its likeliest reaction that leaves its central atom there. It has a range where a product can fall back or carry that atom off, or where the whole molecule, if it ignored its neighbours, would fill most sites but leaves within a second, as the further step that uses that state up takes a second or no time. Where r²SCAN+rVV10 has a by-product leave within that second, its calculated exit is the further step, and gives no range.", "log10_of_the_precursor's_uptake_on_Ru(0001)_over_that_on_hydroxylated Si₃N₄": {"r²SCAN+rVV10": ["7.5 to 18.4", "7.1 to 18.5", "6.9 to 18.6"], "rev-vdW-DF2": ["8.9 to 20.7", "8.3 to 20.4", "7.8 to 20.2"], "optB88-vdW": ["5.5 to 16.8", "5.5 to 17.2", "5.5 to 17.5"], "spread": [3.9, 3.2, 2.7]}, "at_250_C": "By r²SCAN+rVV10, on Ru(0001) the precursor binds by 4.0 eV and stays, and is assumed to be taken up at every collision, which is an upper limit, as any barrier on its way in is left out. On Ru(0001) its bound state already has a bond far longer than in the gas, and so is partly reacted. On hydroxylated Si₃N₄ the precursor is taken up by reacting (O–H* + Ru(C₆H₆)(chd) → O–Ru(C₆H₆)(chd·H)*), at under 10^-10 s⁻¹, or at about 10^-3 s⁻¹ if that product, which can fall back, is used up at once. On hydroxylated Si₃N₄ that reaction may have an easier way than the one that is given, so the rate may be too low. Its calculated uptake is at least tenfold faster on Ru(0001) by all 3 methods."}}